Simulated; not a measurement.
{"film": "amorphous In–Ga oxide (In:Ga = 2:1)", "defect": "one added H", "method": "Plane-wave PAW DFT in VASP 6.6.1, with the potentials In_d, Ga_d_GW, Zn, O and H, at 450 eV, in a periodic amorphous cell of about 72 metal atoms, made self-consistent at the one k-point (¼, ¼, ¼). Each run begins with a rough one in PBEsol, which in a charged cell gives a BRMIX warning, as it starts from neutral atoms. Every run is a single point at a structure that r²SCAN relaxed in our DFT code, in a cell that a learned potential had quenched. A defect's structure is a minimum from a search about one site. It needn't be the lowest there, nor its charge the stable one. The cell has one defect for about 100 O, and a uniform background cancels any charge. Its O are matched to the perfect film's by the least movement, which also names any vacant site, and a distance from the defect is from the nearest of that site and its H. r²SCAN and LAK are meta-GGAs, and HSE06 is a screened hybrid. A shift is a core electron's binding energy, as XPS sees it, less its element's mean in the perfect cell. An initial-state shift has no hole, and is that of the depth of r²SCAN's 1s level, for the metals too. A shift with the hole comes from the cost in total energy of taking an electron from one atom's O 1s, In 3d, Ga 2p or Zn 2p shell and out of the cell, while the valence electrons relax, without spin, and the atoms and the other core electrons are held. That cost less the 1s level's depth is set against its mean over eight O, or two atoms of that metal, drawn at random from the perfect cell, and the difference is added to the initial-state shift. A defect's cell is aligned with the perfect one on the levels of the half of the atoms that lie furthest from the defect. The atoms described are any hydroxyl's O, the nearest metal to any H on metal and, where electrons are trapped, the nearby metal or pair of metals whose spheres gain most s electrons in r²SCAN. Beside an H, those must also match the metals that hold the electrons in our DFT code. If that leaves no O or no metal, the most changed one is added, which is that within 4 Å whose 1s level the defect moves most, up or down. In, Ga and Zn count as bonded to O within 2.65, 2.35 and 2.5 Å, and to H within 2.45, 2.2 and 2.25, and H to O within 1.3.", "film's_making": "The film is modelled by 8 cubic, periodic and stoichiometric cells of 180 atoms, with no surface and no hydrogen of their own. A learned potential cooled each from a melt, at 10 K/ps from 1,900 to 700 K, at no pressure. r²SCAN relaxed the cells to zero pressure, though a cube keeps a shear stress of about 1 GPa, and aged them: it put a vacancy (neutral, and +2) or a proton at each O, or a hydride beside each metal atom, relaxed, undid that and relaxed again, and kept any form that was over 0.04 eV lower with no O–O or metal–metal bond. A wider search can still find lower ones. A sputtered or ALD film isn't made so, and its structure may differ.", "known_errors": "An initial-state shift can have the wrong sign beside a defect: in our first 450 or so defects, r²SCAN's hole added 0.4 to 1.0 eV at a hydroxyl, and took 0.3 to 1.0 eV from a metal with trapped electrons, 0.2 ± 0.1 from a hydride's metal and 0.1 ± 0.2 from an O beside a vacancy. Beside a charged defect that was alone, with no free carriers, the shifts would be roughly 0.2 eV higher for each positive charge and lower for each negative one, which can be 100% of them, and that isn't added. The few drawn atoms leave the zero of the shifts with a hole unsure by about 0.04 eV, or 8% of a shift of 0.5 eV. In five defects' cells, a cutoff of 600 eV or four k-points moved r²SCAN's shifts by at most 0.01 eV, or 2% of their mean size. Between gases, such shifts were within about 5% of those of PySCF with all electrons, though each metal had only two or three gases. No larger cell was tried, and no second code has repeated a film.", "lab_check": "Against hydroxyls' measured O 1s shifts in eight crystalline hydroxides and oxyhydroxides, r²SCAN's were 14% (0.16 eV) off on average, mostly too small, which passes our bar of 25%. LAK's and HSE06's were 12% off. In amorphous InGaZnO₄, ZnGa₂O₄ and ZnAl₂O₄, seven separations of O 1s from a metal's line, less the same in that metal's own oxide, were 92% (0.23 eV) off in r²SCAN, which misses that bar, though the sources themselves scatter by 0.1 to 0.3 eV. The shifts of metal–metal bonds in GaSe and InSe had the right sign and were 33% too small, but are too few for a test. No shift at a vacancy or a hydride was checked.", "series": "XPS shifts: added H atoms in amorphous In–Ga oxide (In:Ga = 2:1)", "cell": {"name": "cell 1, site 177", "atoms_with_no_defect": "In48 Ga24 O108", "side_Å": 13.25, "film's_density_g/cm³": 6.44}, "charge": "−1", "hydrogen_is": "H on metal", "atoms_within_4_Å_of_the_defect_or_described_below,_by_their_numbers_in_this_cell,_xyz_in_Å": "H 180: 0.00 0.00 0.00; In 4: -0.77 -1.22 -1.25; In 25: -0.56 1.83 -0.31; Ga 71: 2.09 0.40 -1.31; O 122: 0.00 -0.02 2.54; O 133: -2.06 0.42 -1.48; Ga 69: 1.74 0.20 1.89; O 164: -2.04 -1.52 0.46; O 131: 2.56 -0.38 0.30; O 177: 1.25 1.97 1.16; O 73: 1.22 -1.05 -2.10; O 129: 0.94 1.75 -1.79; O 127: -2.42 1.86 1.05; In 16: -1.16 -1.74 2.46; In 17: -3.32 0.14 0.28; O 97: 0.13 -3.18 1.68; O 83: -0.78 3.77 0.47; O 147: -1.69 2.95 -1.94; O 158: 2.28 -1.51 2.87; O 132: -1.15 -2.70 -2.67", "about_this_form": ["This form came from a search for H on metal, which usually isn't the lowest at this charge: in r²SCAN a hydroxyl beside a metal–metal bond is often lower.", "The film doesn't go back once this defect is undone, so its changes include a lasting rearrangement."], "atoms": [{"line": "O 1s of atom 122", "is": "the most changed O within 4 Å", "neighbours_(and_how_many_O_each_metal_has)": "Ga at 1.87 Å (5 O), Ga at 1.99 Å (5 O), In at 2.08 Å (6 O)", "from_the_defect_Å": 2.54, "in_the_perfect_film": "Ga at 1.95 Å (5 O), In at 2.25 Å (5 O), In at 2.31 Å (6 O), In at 2.40 Å (7 O)", "moved_from_there_Å": 1.67, "initial-state_shift_in_r²SCAN_eV": -0.56, "of_which_the_change_from_the_perfect_film_eV": -0.47, "shift_with_the_hole_eV": {"r²SCAN": -0.49, "LAK": -0.51, "HSE06": -0.52}}, {"line": "In 3d of atom 4", "is": "the nearest metal to an H on metal", "neighbours": "O at 2.09, 2.10, 2.16 and 2.16 Å; H at 1.91 Å; nearest metal In at 3.19 Å", "from_the_defect_Å": 1.91, "in_the_perfect_film": "O at 2.12, 2.12, 2.13, 2.17 and 2.25 Å; nearest metal In at 3.25 Å", "moved_from_there_Å": 0.36, "initial-state_shift_in_r²SCAN_eV": 0.58, "of_which_the_change_from_the_perfect_film_eV": -0.06, "shift_with_the_hole_eV": {"r²SCAN": 0.46, "LAK": 0.43, "HSE06": 0.51}}], "other_atoms_within_4_Å": {"columns": "the atom (and its neighbours), its distance from the defect in Å, its initial-state shift in r²SCAN, and the change in that from the perfect film, in eV", "rows": ["In 25 (6 O and 1 H, was 7 O) 1.93 0.07 0.06", "Ga 71 (4 O) 2.50 -0.03 -0.17", "O 133 (In3Ga) 2.57 -0.04 -0.32", "Ga 69 (5 O) 2.57 -0.29 -0.21", "O 164 (In4) 2.59 0.19 0.09", "O 131 (InGa2) 2.60 0.18 -0.03", "O 177 (In3Ga) 2.61 -0.35 -0.20", "O 73 (In2Ga) 2.64 0.23 -0.27", "O 129 (In2Ga) 2.67 -0.19 -0.25", "O 127 (In4) 3.23 0.03 -0.02", "In 16 (6 O) 3.23 -0.50 -0.34", "In 17 (5 O) 3.34 -0.27 -0.14", "O 97 (In2Ga) 3.59 -0.22 -0.12", "O 83 (In3Ga) 3.88 0.00 0.08", "O 147 (InGa2, was In2Ga2) 3.91 -0.04 -0.07", "O 158 (InGa3) 3.96 0.21 -0.26", "O 132 (InGa2) 3.97 0.71 0.16"]}, "initial-state_shifts_in_r²SCAN_of_the_cell's_108_O": {"mean_change_from_the_perfect_film_of_the_13_within_4_Å_eV": -0.13, "greatest_eV": {"here": 0.96, "at_the_same_sites_in_the_perfect_film": 1.0}, "number_over_+0.8_eV": {"here": 1, "at_the_same_sites_in_the_perfect_film": 2}}, "rough_addition_to_the_shifts_beside_the_defect_if_it_were_alone,_with_no_background_or_free_carriers,_as_a_point_charge_in_the_film's_calculated_static_permittivity_eV": -0.17, "mean_seconds_for_one_hole_on_16_vCPUs,_with_the_last_two_starting_from_r²SCAN's_orbitals": {"the start in PBEsol": 270, "r²SCAN": 444, "LAK": 518, "HSE06": 2820}, "run_times": ["r²SCAN ground state, with core levels and field gradients, in VASP, 2 runs (180 to 181 atoms): 1,020 to 1,201 s each on 16 vCPUs (AMD EPYC, Intel Xeon).", "single points with a core hole in r²SCAN, then LAK, then HSE06, in VASP, 2 runs (181 atoms): 3,800 to 4,307 s each on 16 vCPUs (AMD EPYC).", "LAK ground state, with core levels and field gradients, in VASP (181 atoms): 700 s on 16 vCPUs (Intel Xeon).", "HSE06 ground state, with core levels and field gradients, in VASP (181 atoms): 2,724 s on 16 vCPUs (Intel Xeon)."]}